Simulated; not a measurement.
{"formula": "V4SiC3", "space_group": "P6_3/mmc", "property": "orbital make-up of the electronic states", "method": {"name": "r²SCAN, with Löwdin's projections of the states", "program": "our DFT code", "known_error": "In our tests on 61 crystals, our DFT code and VASP agreed within 0.05 eV on a centre and 1 point on a share nine times in ten, but another choice of orbitals often changes a share by 10 to 60% of itself, and typically moves a centre by 0.1 eV, or by 0.3 for an early metal's d and 0.7 for a metal's p."}, "notes": ["Our DFT code projects the states on free atoms' orbitals, made orthogonal by Löwdin's method, and our own script averages over energy, so counts and shares are approximate.", "A shell's centre is the mean energy of the middle 80% of its filled states, over all its element's atoms, and its marks are the means around their 10% and 90% points. Its count includes its share of the bonds, so a formally empty shell has one too.", "Energies are from the Fermi level, and states are counted down to −17 eV. A shell may have gaps between its marks, so its centre is a mean and needn't be a level. Weight in a distant band can pull a mark far out, and the centre too.", "Densities of states are of both spins, and are converged to about 5%, except beside narrow peaks and in dips. Those at the Fermi level are averaged over about 0.1 eV, so beside a steep edge they take in its tail.", "The rest of the states lies in shells that aren't named, such as most elements' outer s, or in no orbital, as between the atoms. Most metals' empty p shells aren't projected on, so their neighbours' counts and shares take in part of that weight."], "structure": {"cell": {"a": 2.926, "c": 21.752}, "sites": [["V", "4e", 0, 0, 0.1608], ["V", "4f", "1/3", "2/3", 0.0562], ["Si", "2c", "1/3", "2/3", 0.25], ["C", "2a", 0, 0, 0], ["C", "4f", "1/3", "2/3", 0.6116]], "relaxed_in": "r²SCAN", "starting_structure": "a calculated one from the Open Quantum Materials Database"}, "values": {"filled_shells": {"V 3d": {"electrons_per_atom": 3.9, "centre_eV": -3.44, "lower_mark_eV": -7.9, "upper_mark_eV": -0.5}, "Si 3p": {"electrons_per_atom": 2.8, "centre_eV": -4.33, "lower_mark_eV": null, "upper_mark_eV": -2.1}, "C 2p": {"electrons_per_atom": 3.3, "centre_eV": -4.78, "lower_mark_eV": -6.6, "upper_mark_eV": -2.8}}, "states_at_the_fermi_level_per_eV_per_atom": 0.71, "mean_states_per_eV_per_atom_in_ranges_from_the_fermi_level": {"−1.5 to 0 eV": 0.37, "−0.3 to 0 eV": 0.55, "0 to 0.3 eV": 0.72, "0 to 1.5 eV": 0.98}, "shares_at_the_fermi_level_percent": {"V 3d": 84, "C 2p": 7, "Si 3p": 6, "the rest": 3}, "states_at_the_fermi_level_per_eV_per_atom_of_its_element": {"V 3d": 1.2, "Si 3p": 0.34, "C 2p": 0.12}}, "ground_state": {"method": "r²SCAN", "program": "our DFT code", "energy_above_hull_meV_per_atom": 66, "magnetic_order": "none"}, "notes_on_the_results": {"notes": ["Part of Si 3p lies far down, among the s bands, which pull its lower mark down to −8.9 eV, so that isn't given as a value.", "Within 1.5 eV of the Fermi level the density of states, per eV and atom and averaged over about 0.1 eV, is highest (1.26) at +1.20 eV. Within 1.5 eV of the Fermi level it is lowest (0.24) at −0.55 eV."]}, "run_times": {"this_property": ["Our DFT code, r²SCAN single point with density of states (16 atoms, 588 k-points, 2,028-point k-mesh for the density of states): 19 s on 16 vCPUs (AMD EPYC)."]}}